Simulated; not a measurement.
{"formula": "Hf2Pd2Zn3", "space_group": "C2/m", "property": "orbital make-up of the electronic states", "method": {"name": "r²SCAN, with Löwdin's projections of the states", "program": "our DFT code", "known_error": "In our tests on 61 crystals, our DFT code and VASP agreed within 0.05 eV on a centre and 1 point on a share nine times in ten, but another choice of orbitals often changes a share by 10 to 60% of itself, and typically moves a centre by 0.1 eV, or by 0.3 for an early metal's d and 0.7 for a metal's p."}, "notes": ["Our DFT code projects the states on free atoms' orbitals, made orthogonal by Löwdin's method, and our own script averages over energy, so counts and shares are approximate.", "A shell's centre is the mean energy of the middle 80% of its filled states, over all its element's atoms, and its marks are the means around their 10% and 90% points. Its count includes its share of the bonds, so a formally empty shell has one too.", "In our tests against measurement (in arXiv:1505.05245 and arXiv:2007.11150), r²SCAN put the d states of Zn and Cd 1.6 to 3.2 eV too high.", "Energies are from the Fermi level, and states are counted down to −12 eV, or −17 for Hf 5d and Zn 3d. A shell may have gaps between its marks, so its centre is a mean and needn't be a level. Weight in a distant band can pull a mark far out, and the centre too.", "Densities of states are of both spins, and are converged to about 5%, except beside narrow peaks and in dips. Those at the Fermi level are averaged over about 0.1 eV, so beside a steep edge they take in its tail.", "The rest of the states lies in shells that aren't named, such as most elements' outer s, or in no orbital, as between the atoms. Most metals' empty p shells aren't projected on, so their neighbours' counts and shares take in part of that weight.", "These states are calculated without spin–orbit coupling, which would split Hf 5d."], "values": {"filled_shells": {"Hf 5d": {"electrons_per_atom": 3.3, "centre_eV": -2.33, "lower_mark_eV": -5.9, "upper_mark_eV": -0.3}, "Pd 4d": {"electrons_per_atom": 9.3, "centre_eV": -3.96, "lower_mark_eV": -5.4, "upper_mark_eV": -2.7}, "Zn 3d": {"electrons_per_atom": 9.9, "centre_eV": -7.49, "lower_mark_eV": -7.9, "upper_mark_eV": -6.9}}, "states_at_the_fermi_level_per_eV_per_atom": 0.42, "mean_states_per_eV_per_atom_in_ranges_from_the_fermi_level": {"−1.5 to 0 eV": 0.53, "−0.3 to 0 eV": 0.53, "0 to 0.3 eV": 0.39, "0 to 1.5 eV": 0.46}, "shares_at_the_fermi_level_percent": {"Hf 5d": 62, "Pd 4d": 9, "Zn 3d": 1, "the rest": 27}, "states_at_the_fermi_level_per_eV_per_atom_of_its_element": {"Hf 5d": 0.91, "Pd 4d": 0.14, "Zn 3d": 0.011}}, "structure": {"cell": {"a": 9.127, "b": 4.291, "c": 6.279, "beta": 110.45}, "sites": [["Hf", "4i", 0.3542, 0, 0.2342], ["Pd", "4i", 0.3504, 0, 0.7962], ["Zn", "2a", 0, 0, 0], ["Zn", "4i", 0.1097, 0, 0.4322]], "relaxed_in": "r²SCAN", "starting_structure": "a calculated one from the Alexandria database"}, "ground_state": {"method": "r²SCAN", "program": "our DFT code", "energy_above_hull_meV_per_atom": 22, "magnetic_order": "none"}, "notes_on_the_results": {"notes": ["Within 1.5 eV of the Fermi level the density of states, per eV and atom and averaged over about 0.1 eV, is highest (0.63) at −0.75 eV. Within 1.5 eV of the Fermi level it is lowest (0.34) at +0.30 eV."]}, "run_times": {"this_property": ["Our DFT code, r²SCAN single point with density of states (7 atoms, 486 k-points, 3,179-point k-mesh for the density of states): 38 s on 16 vCPUs (AMD EPYC)."]}}